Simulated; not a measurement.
{"formula": "Ag5Al", "space_group": "P2/m", "property": "relaxed structure and formation energy", "method": {"name": "r²SCAN", "program": "dft", "known_error": "On alloys and other crystals with few anions or none in our tests, it missed measured formation enthalpies by 0.05 eV per atom and volumes by 1.5% on average. Its competing phases and elements may have used any of our builds. Put on one zero, their energies agreed within 0.13 meV per atom in nine of ten, but about one magnetic run in fifty ended in another state."}, "notes": ["A learned potential took the relaxation's first steps, and DFT finished it. No distortion of lower symmetry was looked for, except any that an order of spins or orbitals brings, so the crystal may be unstable against one.", "The hull is built from a list of measured and predicted phases of these elements, in the same method. Most of those were relaxed by a learned potential and then loosely by DFT, which in a few left the potential's cell as it was.", "In our tests the cohesive energies of 22 transition metals missed by 0.4 eV per atom on average, and a compound carries its elements' errors in proportion.", "The states at the Fermi level are averaged over about 0.1 eV.", "A label such as Ag1 counts that element's sites, in the structure's order.", "The formation energy is relative to fcc Ag and fcc Al."], "structure": {"cell": {"a": 4.93, "b": 2.924, "c": 7.048, "beta": 92.72}, "sites": [["Ag", "1a", 0, 0, 0], ["Ag", "2m", 0.339, 0, 0.6796], ["Ag", "2n", 0.1692, 0.5, 0.3392], ["Al", "1e", 0.5, 0.5, 0]], "relaxed_in": "r²SCAN", "before_relaxation": {"source": "a calculated one from the Alexandria database", "space_group": "P2/m", "cell": {"a": 5.077, "b": 2.927, "c": 7.074, "beta": 90.89}, "sites": [["Ag", "1a", 0, 0, 0], ["Ag", "2m", 0.3394, 0, 0.6796], ["Ag", "2n", 0.1697, 0.5, 0.337], ["Al", "1e", 0.5, 0.5, 0]]}}, "values": {"formation_energy_eV_per_atom": -0.018, "energy_above_hull_meV_per_atom": 34, "cohesive_energy_eV_per_atom": 3.01, "band_gap_eV": 0.0, "states_at_fermi_level_per_eV_per_atom": 0.26, "unenhanced_sommerfeld_coefficient_mJ_per_K2_per_mol_of_atoms": 0.62, "density_g_per_cm3": 9.27, "volume_Å3_per_atom": 16.91, "magnetic_order": "none", "dimensions_of_bonding": 3, "is_polar": false, "nearest_neighbours_Å": {"Ag–Al": 2.77, "Ag–Ag": 2.84}, "neighbours": {"Ag1": "4 Al at 2.87 Å and 8 Ag (2 at 2.87, 4 at 2.89 and 2 at 2.92 Å) [cuboctahedron]", "Ag2": "2 Al at 2.77 Å and 10 Ag at 2.84 to 3.05 Å [cuboctahedron]", "Ag3": "11 Ag at 2.84 to 2.92 Å and 1 Al at 2.96 Å [cuboctahedron]", "Al": "10 Ag (4 at 2.77, 4 at 2.87 and 2 at 2.96 Å) and 2 Al at 2.92 Å [cuboctahedron]"}, "lowest_mixture_of_other_formulas": [{"formula": "Ag4Al", "space_group": "P2_13", "share_of_atoms": 0.833, "formation_energy_eV_per_atom": -0.062, "structure_is_by_analogy": true}, {"formula": "Ag", "share_of_atoms": 0.167}], "energy_above_that_mixture_meV_per_atom": 34}, "notes_on_the_results": {"notes": ["Another structure of this formula, one from Alexandria in space group Pmmn, lies 3 meV per atom below the crystal, which counts as a tie, and has nearly the same volume.", "No lower state came from starting with parallel spins."]}, "run_times": {"relaxation_and_ground_state": ["The learned potential PET-MAD, first guess at the structure, which DFT may not use (6 atoms): 8 s on 4 vCPUs (Intel Xeon).", "r²SCAN single point, 5 runs (6 atoms): from 13 s (96 k-points, spin-polarised) to 21 s (840 k-points) on 4 vCPUs (Intel Xeon), summing to 86 s.", "r²SCAN relaxation, 2 runs (6 atoms, 6 steps): 12 s (360 k-points) and 24 s (840 k-points) on 16 vCPUs (Intel Xeon).", "r²SCAN single point with band energies (6 atoms, 432 k-points, bands at 557 k-points): 13 s on 16 vCPUs (Intel Xeon).", "Together these used 19 vCPU-minutes."]}}